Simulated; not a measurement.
{"formula": "Na3Ni(CO3)(PO4)", "space_group": "P2_1/m", "property": "relaxed structure and formation energy", "method": {"name": "r²SCAN+U (U = 2.4 eV on Ni)", "program": "dft", "known_error": "On oxides and halides with a U in our tests, it missed measured formation enthalpies by 0.03 eV per atom and volumes by 1% on average. Its competing phases and elements may have used any of our builds. Put on one zero, their energies agreed within 0.13 meV per atom in nine of ten, but about one magnetic run in fifty ended in another state."}, "notes": ["A learned potential took the relaxation's first steps, and DFT finished it. No distortion of lower symmetry was looked for, except any that an order of spins or orbitals brings, so the crystal may be unstable against one.", "The hull is built from a list of measured and predicted phases of these elements, in the same method. Most of those were relaxed by a learned potential and then loosely by DFT, which in a few left the potential's cell as it was.", "The energies of the metals with a U, and of O₂, F₂ and Cl₂, each have a shift that is fitted to measured formation enthalpies.", "A label such as Na1 counts that element's sites, in the structure's order.", "The formation energy is relative to bcc Na, Ni's fitted energy, graphite, black P (measured enthalpies usually start from red P or else from white P, which lies higher) and O₂'s fitted energy.", "Its gap is called direct or indirect in the zone of the magnetic cell, which is twice as large as the crystal's primitive cell and folds its bands.", "In our tests on oxides of divalent Mn or Ni, the gap in r²SCAN with a U was mostly too narrow, by up to 1.8 eV.", "r²SCAN+U can choose the wrong magnetic order, or give one to a crystal that really has none."], "caution": "Some of these results are doubtful; see the notes after them.", "values": {"formation_energy_eV_per_atom": -2.115, "energy_above_hull_meV_per_atom": 0, "band_gap_eV": 4.31, "gap_is_direct": true, "least_direct_gap_eV": 4.31, "density_g_per_cm3": 3.18, "volume_Å3_per_atom": 11.37, "magnetic_order": "antiferromagnetic", "kind_of_order_is_decided_in_this_method": true, "net_moment_μB_per_formula_unit": 0.0, "dimensions_of_bonding": 3, "is_polar": false, "nearest_neighbours_Å": {"C–O": 1.28, "P–O": 1.53, "Ni–O": 2.03, "Na–O": 2.27}, "neighbours": {"Na1": "6 O at 2.33 to 2.67 Å and 4 C (1 at 2.83, 1 at 2.87 and 2 at 3.30 Å)", "Na2": "7 O at 2.27 to 2.76 Å", "Ni": "6 O at 2.03 to 2.23 Å [NiO₆ octahedron, angles 61 to 115°]", "C": "3 O (1 at 1.28 and 2 at 1.29 Å) and 8 Na (2 at 2.83 to 2.87 and 6 at 3.30 to 3.44 Å)", "P": "4 O (1 at 1.53 and 3 at 1.55 Å)", "O1 and O3": "1 P at 1.53 to 1.55 Å, 1 Ni at 2.03 Å (P–O–Ni 128 to 141°) and 2 Na at 2.27 to 2.40 Å", "O2 and O5": "1 C at 1.29 Å, 1 Ni at 2.12 to 2.23 Å and 3 Na at 2.33 to 2.60 Å", "O4": "1 C at 1.28 Å and 4 Na (2 at 2.31, 1 at 2.43 and 1 at 2.67 Å)", "O6": "1 P at 1.55 Å, 1 Ni at 2.08 Å (P–O–Ni 135°) and 3 Na (1 at 2.41, 1 at 2.46 and 1 at 2.76 Å)"}, "shortest_distances_of_other_pairs_Å": {"Na–P": 2.95, "Na–Ni": 3.0, "Na–Na": 3.22}, "lowest_mixture_of_other_formulas": [{"formula": "Na4P2O7", "space_group": "P2_12_12_1", "share_of_atoms": 0.5, "formation_energy_eV_per_atom": -2.502, "structure_is_from": "the Materials Project"}, {"formula": "Na2CO3", "space_group": "C2/m", "share_of_atoms": 0.231, "formation_energy_eV_per_atom": -1.949, "structure_is_from": "the Materials Project"}, {"formula": "NiCO3", "space_group": "R-3c", "share_of_atoms": 0.192, "formation_energy_eV_per_atom": -1.506, "structure_is_from": "the Materials Project"}, {"formula": "NiO", "space_group": "Fm-3m", "share_of_atoms": 0.077, "formation_energy_eV_per_atom": -1.234, "structure_is_from": "the Materials Project"}], "energy_above_that_mixture_meV_per_atom": -30}, "measured": ["Measured: volume 11.46 Å³/atom (300 K, diffraction)."], "structure": {"cell": {"a": 5.097, "b": 6.578, "c": 8.819, "beta": 90.73}, "sites": [["Na", "2e", 0.232, 0.25, 0.0817], ["Na", "4f", 0.2509, 0.5049, 0.7315], ["Ni", "2e", 0.7803, 0.25, 0.6512], ["C", "2e", 0.7249, 0.25, 0.9368], ["P", "2e", 0.2918, 0.25, 0.4152], ["O", "2e", 0.1485, 0.25, 0.5667], ["O", "2e", 0.5176, 0.25, 0.8514], ["O", "2e", 0.5916, 0.25, 0.4474], ["O", "2e", 0.7088, 0.25, 0.0814], ["O", "2e", 0.9506, 0.25, 0.8719], ["O", "4f", 0.2199, 0.0631, 0.3168]], "relaxed_in": "r²SCAN+U (U = 2.4 eV on Ni)", "before_relaxation": {"source": "a calculated one from the Materials Project", "space_group": "P2_1/m", "cell": {"a": 5.21, "b": 6.686, "c": 8.884, "beta": 91.3}, "sites": [["Na", "2e", 0.2274, 0.25, 0.0814], ["Na", "4f", 0.2541, 0.5081, 0.7276], ["Ni", "2e", 0.7788, 0.25, 0.6522], ["C", "2e", 0.7161, 0.25, 0.9362], ["P", "2e", 0.2848, 0.25, 0.4162], ["O", "2e", 0.1416, 0.25, 0.5667], ["O", "2e", 0.5158, 0.25, 0.845], ["O", "2e", 0.5807, 0.25, 0.4506], ["O", "2e", 0.6914, 0.25, 0.0804], ["O", "2e", 0.9422, 0.25, 0.8762], ["O", "4f", 0.214, 0.0642, 0.3175]]}}, "notes_on_the_results": {"notes": ["Through its 6 O, Na1 shares edges with 6 Na, 2 C and 1 P, and corners with 2 Na (Na–O–Na 180°) and 4 Ni. Through its 7 O, Na2 shares faces with 1 Na and 1 Ni, edges with 4 Na, 1 Ni and 1 P, and corners with 2 Na, 1 Ni, 3 C and 2 P. Through its 6 O, Ni shares faces with 2 Na, edges with 2 Na and 1 C, and corners with 6 Na and 4 P. Through its 3 O, C shares edges with 2 Na and 1 Ni, and corners with 6 Na. Through its 4 O, P shares edges with 3 Na, and corners with 4 Na and 4 Ni.", "Learned potentials relaxed some other structures of this formula and put them higher, and DFT didn't calculate them, so one may still be lower.", "The relaxed crystal is itself among the listed phases.", "Occupations of the d shells' natural orbitals, out of 1 for each spin, with U = 2.4 eV on Ni: Ni, majority 1.00 × 5 and minority 1.00 × 3, 0.13, 0.12."]}, "run_times": {"relaxation_and_ground_state": ["The learned potential PET-OMat, first guess at the structure, which DFT may not use (26 atoms): 11 s on 4 vCPUs (AMD EPYC).", "r²SCAN+U single point, 13 runs (spin-polarised): from 7 s (52 atoms, 12 k-points, light settings) to 56 s (52 atoms, 72 k-points) on 16 vCPUs (AMD EPYC), summing to 4.2 min.", "r²SCAN+U single point, 5 runs (26 atoms, 24 k-points, light settings): from 14 s to 27 s (spin-polarised) on 4 vCPUs (AMD EPYC), summing to 1.8 min.", "r²SCAN+U relaxation (26 atoms, 36 k-points, spin-polarised, 6 steps): 19 s on 16 vCPUs (AMD EPYC).", "r²SCAN+U single point with band energies, 2 runs (52 atoms, 72 k-points, spin-polarised): 67 s (bands at 27 k-points) and 2.1 min (bands at 81 k-points) on 16 vCPUs (AMD EPYC).", "Together these used 2.2 vCPU-hours."]}}